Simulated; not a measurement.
{"formula": "Ca2Au3Zn5", "space_group": "P-4m2", "property": "optical response and colour of a metal", "method": {"name": "r²SCAN", "program": "dft", "known_error": "In our tests on 21 metals, its reflectance near 633 nm missed the measured one by 4 percentage points in the median, but by 19 to 28 in copper, TiN and AuAl₂, and in an earlier test by 38 in VN."}, "notes": ["The spectrum is that of independent particles, without local fields or spin–orbit coupling. The free electrons' damping isn't calculated, but taken as 0.1 eV. The transitions between bands are smeared by 0.1 eV, and their lifetimes, which would smooth peaks and dips, are left out.", "A reflectance is a flat surface's at normal incidence, and the colour is that of its mirror reflection in daylight. They and ε are means over polarisations. The film is free-standing and has that mean ε, and the sunlight is AM1.5G. The sphere is far smaller than the wavelength, and a value for a range is a mean over photon energy. The dip is the lowest clear local minimum from 390 to 750 nm, and its place is only rough.", "r²SCAN puts the filled d bands of Au too high, so any transitions from them begin too low, in a true metal by some tenths of an eV.", "The lowest plasmon is taken as the first energy at which ε₁ rises through zero with an ε₂ under 2, or under 5 if that zero is sharp. The strongest peak of energy loss can lie far higher. Over 8 eV ε₁ often grazes zero, so the plasmon can be many eV wide, and another zero could have counted. Its energy hasn't been tested against measurement."], "values": {"unscreened_plasma_energy_of_free_electrons_eV": 5.85, "least_unscreened_plasma_energy_over_polarisations_eV": 4.34, "polarisation_of_plasmon_and_onset": "across c", "lowest_plasmon_eV": 10.03, "interband_onset_eV": null, "reflectance_percent": {"450 nm": 62, "550 nm": 76, "633 nm": 73, "650 nm": 71}, "permittivity_at_633_nm": {"ε1": -16, "ε2": 16}, "dip_in_reflectance": {"wavelength_nm": 660, "reflectance_percent": 71}, "interband_ε2": {"0.5 eV": 88, "0.75 eV": 74, "1 eV": 35, "1.25 eV": 24, "1.5 eV": 16, "2 eV": 14, "3 eV": 5.2, "5 eV": 5.4}, "plasmonic_quality_−ε1/ε2_at_633_nm": 1.0, "colour_CIELAB": {"L*": 89, "a*": -3, "b*": 10, "C*": 10}, "sunlight_absorbed_by_an_opaque_piece_percent": 24, "daylight_through_a_10_nm_film_percent": 35, "width_of_hyperbolic_range_eV": 0.0, "absorption_of_a_small_sphere_in_water_um2_per_um3": {"400 to 700 nm": 26, "700 to 1350 nm": 3.1}, "mean_interband_ε2_from_800_to_2500_nm": 47}, "structure": {"cell": {"a": 4.026, "c": 11.996}, "sites": [["Ca", "2g", 0, 0.5, 0.2575], ["Au", "1a", 0, 0, 0], ["Au", "2g", 0, 0.5, 0.8413], ["Zn", "1b", 0.5, 0.5, 0], ["Zn", "1c", 0.5, 0.5, 0.5], ["Zn", "1d", 0, 0, 0.5], ["Zn", "2g", 0, 0.5, 0.6301]], "relaxed_in": "r²SCAN", "starting_structure": "a calculated one from the Alexandria database"}, "ground_state": {"method": "r²SCAN", "program": "dft", "energy_above_hull_meV_per_atom": 93, "magnetic_order": "none"}, "notes_on_the_results": {"notes": ["The free electrons' plasma energy is 5.85 eV (6.5 across c and 4.3 along c). The plasmon is given for light polarised across c, where the crystal conducts best. With the transitions between bands, the lowest plasmon lies at 10.03 eV, where that polarisation's ε₁ rises through zero and ε₂, with the free electrons' part, is 1.4.", "Up to 8 eV, the mean ε₂ of the transitions between bands has a local peak of 7.3 at 4.4 eV. For light polarised across c, the ε₂ of the transitions between bands is already over 1 at 0.3 eV, the lowest energy that is looked at, so no onset is given. A clear window, in which it stays under 1 just above the plasmon, is looked for only where the plasmon lies under 5 eV.", "At 633 nm, depending on the polarisation, it reflects 70% across c and 78% along c, a contrast of 7 points by the unrounded values.", "Between 0.5 and 5 eV, a small sphere of it in water absorbs with its most prominent peak at 3.56 eV, where its cross-section for each volume is 74 μm² per μm³ and ε is −2.1 + 4.5i for the polarisation that absorbs most. By 5 eV that cross-section has risen further, to 94. The sphere's plasmon needs ε₁ near −3.5 and a small ε₂.", "From 3.95 eV to 4.34 eV, ε₁ is negative for one polarisation and positive for another, and that is the widest of several such stretches. But to count as hyperbolic it has to be larger in size than ε₂ in both, and no such range is 0.05 eV wide. Within that stretch it comes nearest at 4.20 eV, where ε is −1.5 + 6.4i across c and 1.0 + 7.6i along c."]}, "run_times": {"this_property": ["r²SCAN single point with independent-particle optics (10 atoms, 324 k-points, 162-point k-mesh for the optics, 140 bands, k·p interpolation between the k-points): 2.7 min on 4 vCPUs (Intel Xeon)."]}}